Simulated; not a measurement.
{"formula": "YRh2Ga2", "space_group": "P4/nmm", "property": "orbital make-up of the electronic states", "method": {"name": "r²SCAN, with Löwdin's projections of the states", "program": "our DFT code", "known_error": "In our tests on 61 crystals, our DFT code and VASP agreed within 0.05 eV on a centre and 1 point on a share nine times in ten, but another choice of orbitals often changes a share by 10 to 60% of itself, and typically moves a centre by 0.1 eV, or by 0.3 for an early metal's d and 0.7 for a metal's p."}, "notes": ["Our DFT code projects the states on free atoms' orbitals, made orthogonal by Löwdin's method, and our own script averages over energy, so counts and shares are approximate.", "A shell's centre is the mean energy of the middle 80% of its filled states, over all its element's atoms, and its marks are the means around their 10% and 90% points. Its count includes its share of the bonds, so a formally empty shell has one too.", "Energies are from the Fermi level, and states are counted down to −12 eV, or −17 for Y 4d, Ga 4s and Ga 4p. A shell may have gaps between its marks, so its centre is a mean and needn't be a level. Weight in a distant band can pull a mark far out, and the centre too.", "Densities of states are of both spins, and are converged to about 5%, except beside narrow peaks and in dips. Those at the Fermi level are averaged over about 0.1 eV, so beside a steep edge they take in its tail.", "The rest of the states lies in shells that aren't named, such as most elements' outer s, or in no orbital, as between the atoms. Most metals' empty p shells aren't projected on, so their neighbours' counts and shares take in part of that weight.", "The d shell of Y is wide enough to take in part of the neighbours' states, so its weight in the filled states and at the Fermi level can be too high."], "caution": "The crystal's structure or ground state is in some doubt; see the notes after the results.", "structure": {"origin_choice": 2, "cell": {"a": 4.242, "c": 9.86}, "sites": [["Y", "2c", 0.25, 0.25, 0.2365], ["Rh", "2a", 0.75, 0.25, 0], ["Rh", "2c", 0.25, 0.25, 0.6283], ["Ga", "2b", 0.75, 0.25, 0.5], ["Ga", "2c", 0.25, 0.25, 0.874]], "relaxed_in": "r²SCAN", "starting_structure": "a calculated one from the Open Quantum Materials Database"}, "values": {"filled_shells": {"Y 4d": {"electrons_per_atom": 1.8, "centre_eV": -2.72, "lower_mark_eV": -6.7, "upper_mark_eV": -0.3}, "Rh 4d": {"electrons_per_atom": 8.4, "centre_eV": -2.61, "lower_mark_eV": -4.4, "upper_mark_eV": -1.3}, "Ga 4s": {"electrons_per_atom": 1.1, "centre_eV": -7.06, "lower_mark_eV": -8.7, "upper_mark_eV": -3.2}, "Ga 4p": {"electrons_per_atom": 2.1, "centre_eV": -3.17, "lower_mark_eV": -6.0, "upper_mark_eV": -0.6}}, "states_at_the_fermi_level_per_eV_per_atom": 0.46, "mean_states_per_eV_per_atom_in_ranges_from_the_fermi_level": {"−1.5 to 0 eV": 0.51, "−0.3 to 0 eV": 0.47, "0 to 0.3 eV": 0.5, "0 to 1.5 eV": 0.55}, "shares_at_the_fermi_level_percent": {"Ga 4p": 33, "Rh 4d": 31, "Y 4d": 26, "Ga 4s": 4, "the rest": 6}, "states_at_the_fermi_level_per_eV_per_atom_of_its_element": {"Y 4d": 0.59, "Rh 4d": 0.36, "Ga 4s": 0.044, "Ga 4p": 0.38}}, "ground_state": {"method": "r²SCAN", "program": "our DFT code", "energy_above_hull_meV_per_atom": 10, "magnetic_order": "none"}, "notes_on_the_results": {"notes": ["Within 1.5 eV of the Fermi level the density of states, per eV and atom and averaged over about 0.1 eV, is highest (1.00) at the lower end of that range. Within 1.5 eV of the Fermi level it is lowest (0.35) at the upper end of that range.", "The remaining notes are on the crystal's structure and ground state.", "Another structure of this formula, one from Alexandria in space group I4/mmm, lies 7 meV per atom below the crystal."]}, "run_times": {"this_property": ["Our DFT code, r²SCAN single point with density of states (10 atoms, 324 k-points, 1,792-point k-mesh for the density of states): 21 s on 16 vCPUs (AMD EPYC)."]}}